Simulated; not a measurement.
{"formula": "Ba3Ir2H12", "space_group": "P-3m1", "property": "Bader charges", "method": {"name": "r²SCAN, with Bader's analysis of the density", "program": "our DFT code", "known_error": "In our tests on over 100 crystals, our DFT code's and VASP's mean charges of an element differed by 0.01 e in the median, and by about 0.3 e at most, in perchlorates, where our DFT code's match a calculation with all the electrons."}, "notes": ["Sites are numbered by element in the order of the structure's list, and are given only where an element's atoms differ by 0.05 e or more.", "A Bader charge is not an oxidation state: in a salt it's usually smaller, and in an alloy it also counts how the atoms share the space.", "Our own script averages the atoms' charges, and gives any maximum of the density on a bond between two like atoms of a non-metal or metalloid to those atoms.", "The values leave out spin–orbit coupling.", "The remaining notes are on the crystal's structure and ground state.", "The gap in r²SCAN is typically 20 to 30% too narrow, by our tests.", "With spin–orbit coupling a gap in r²SCAN is usually too narrow, so it needn't be nearer the real one than the gap without."], "structure": {"cell": {"a": 5.48, "c": 8.887}, "sites": [["Ba", "1a", 0, 0, 0], ["Ba", "2d", "1/3", "2/3", 0.3592], ["Ir", "2d", "1/3", "2/3", 0.7596], ["H", "6i", 0.1867, 0.8133, 0.6528], ["H", "6i", 0.4733, 0.5267, 0.8716]], "relaxed_in": "r²SCAN", "starting_structure": "a calculated one from the Materials Project"}, "values": {"mean_charges_e": {"Ba": 1.52, "Ir": 0.04, "H": -0.39}, "charges_of_unlike_sites_e": {"Ba1": 1.6, "Ba2": 1.48}, "mean_basin_volumes_Å3": {"Ba": 26.9, "Ir": 20.3, "H": 9.2}}, "ground_state": {"method": "r²SCAN", "program": "our DFT code", "energy_above_hull_meV_per_atom": 0, "magnetic_order": "none"}, "run_times": {"this_property": ["Our DFT code, r²SCAN single point with Bader charges (17 atoms, 240 k-points): 10 s on 4 vCPUs (AMD EPYC)."]}}